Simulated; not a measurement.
{"formula": "AuTeI", "space_group": "P2_1/c", "property": "each d shell's own U and V, and the gap and moments with them", "method": {"name": "linear response for U and V, starting from the crystal as relaxed in r²SCAN+rVV10", "program": "dft", "settings": {"element": "Au"}, "run_in": "PBEsol+U+V", "as_run": ["Linear response in the DFT code, in PBEsol, gives this crystal no U. Au has a full d shell, with every orbital at least 85% filled, and a full shell barely responds to a shift of its levels, so that a U from it would mean nothing."], "in_general": "U, the repulsion within a d shell, and V, that with the ligands' p shells, come from their occupations' response to shifted levels, self-consistently in PBEsol, on the ground state's structure and magnetic order. A U belongs to its functional and orbitals, here the 2+ ions'. Gaps missed measured ones by 0.7 eV on average. A 3d oxide's valence top can be falsely O p, as in LiCoO₂. The DFT code calculates the states, their responses and each U and V. Our own scripts take means, gaps and orbitals' shares from its outputs, and the middle of any V that it gives only as a range."}, "structure": {"cell": {"a": 7.282, "b": 7.672, "c": 7.309, "beta": 105.5}, "sites": [["Au", "4e", 0.0312, 0.1372, 0.2663], ["Te", "4e", 0.1764, 0.634, 0.9862], ["I", "4e", 0.3214, 0.0899, 0.1063]], "relaxed_in": "r²SCAN+rVV10", "starting_structure": "a measured one from the Crystallography Open Database"}, "values": {"mean_U_by_linear_response_in_eV": null, "mean_V_to_the_ligands_by_linear_response_in_eV": null, "band_gap_by_PBEsol+U+V_in_eV": null, "largest_moment_of_an_atom_by_PBEsol+U+V_in_μB": null, "d_share_of_the_valence-band_top_by_PBEsol+U+V_in_%": null}, "notes_on_the_results": {"notes": ["Linear response in the DFT code, in PBEsol, gives this crystal no U. Au has a full d shell, with every orbital at least 85% filled, and a full shell barely responds to a shift of its levels, so that a U from it would mean nothing."]}, "run_times": {"this_calculation": ["PBEsol+U+V ground state (12 atoms, 4 k-points): 5 s on 16 vCPUs (Intel Xeon)."]}}